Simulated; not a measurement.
{"formula": "Sc2Hf3NbN6", "space_group": "C2/m", "property": "plasma frequency and Fermi velocity", "method": {"name": "r²SCAN", "program": "The DFT code and BoltzTraP2 26.3.1", "known_error": "In our tests on 28 metals, its plasma frequencies missed the measured ones by 13% in the median and were mostly too high, most of all in the magnets Fe and FeSn, at 1.7 and 2.6 times the measured."}, "notes": ["BoltzTraP2 interpolated the bands from 3757 irreducible k-points. The sums over the Fermi surface are at 300 K, without spin–orbit coupling. The plasma frequency is Drude's, unscreened. All electrons are taken to have one mean free path λ, which isn't calculated. Correlations that make electrons heavier are left out."], "structure": {"cell": {"a": 5.511, "b": 9.563, "c": 5.486, "beta": 109.64}, "sites": [["Sc", "4g", 0, 0.1664, 0], ["Hf", "2c", 0, 0, 0.5], ["Hf", "4h", 0, 0.333, 0.5], ["Nb", "2b", 0, 0.5, 0], ["N", "4i", 0.2465, 0, 0.2593], ["N", "8j", 0.2459, 0.1696, 0.7465]], "relaxed_in": "r²SCAN", "starting_structure": "a calculated one from the Alexandria database"}, "values": {"plasma_frequency_eV": 4.48, "rms_fermi_velocity_1e5_m_per_s": 5.99, "resistivity_times_mean_free_path_1e-16_ohm_m2": 15.6, "lowest_plasma_frequency_eV": 3.29, "highest_plasma_frequency_eV": 5.75, "resistivity_times_mean_free_path_along_best_axis_1e-16_ohm_m2": 10.0, "resistivity_times_mean_free_path_along_worst_axis_1e-16_ohm_m2": 26.7}, "ground_state": {"method": "r²SCAN", "program": "dft", "energy_above_hull_meV_per_atom": 36, "magnetic_order": "none"}, "notes_on_the_results": {"notes": ["The plasma frequency is 5.75 eV at 5° from [101], 4.05 along b and 3.29 at 5° from [10−1], with a root mean square of 4.48. On their own k-mesh, these sums have 0.24 states per eV and atom at the Fermi level.", "The resistivity times λ is 10.0 × 10⁻¹⁶ Ω m² at 6° from [101], 18.3 along b and 26.7 at 6° from [10−1], with a harmonic mean of 15.6."]}, "run_times": {"this_property": ["r²SCAN single point with band energies, 9 runs (12 atoms, 288 k-points): from 10 s (bands at 165 k-points) to 32 s (bands at 1,252 k-points) on 16 vCPUs (AMD EPYC), summing to 3.4 min.", "BoltzTraP2, band interpolation and Boltzmann transport, 3 runs (12 atoms, 6 bands): from 6 s (165 irreducible k-points) to 10 s (1,241 irreducible k-points) on 4 vCPUs (AMD EPYC), summing to 24 s.", "BoltzTraP2, band interpolation and Boltzmann transport (12 atoms, 6 bands, 3,757 irreducible k-points): 57 s on 32 vCPUs (AMD EPYC).", "Together these used 86 vCPU-minutes."]}}